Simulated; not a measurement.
{"formula": "Bi2FeAlO6", "space_group": "R3", "property": "band gap", "method": {"name": "HSE06, without phonons or spin–orbit coupling, but for the values that name the coupling", "program": "dft", "known_error": "In our tests on 44 magnetic insulators of 3d metals, HSE06 missed the measured gap, mostly an edge of absorption, by 0.7 eV on average, and was usually too wide."}, "notes": ["Whether the gap is direct is judged in the zone of the magnetic cell, which is twice as large as the crystal's primitive cell and folds its bands.", "Excitations within a partly filled d shell can absorb light far below this gap.", "That is with the moments along c, and is only an estimate, since a magnet's band edges may be other states in the two methods.", "The remaining notes are on the crystal's structure and ground state.", "r²SCAN+U can choose the wrong magnetic order, or give one to a crystal that really has none."], "values": {"band_gap_eV": 3.39, "gap_type": "indirect", "least_direct_gap_eV": 3.5, "band_gap_with_spin_orbit_eV": 3.31, "sizes_of_the_largest_moments_within_atomic_spheres_μB": {"Fe": 3.99, "O": 0.13}}, "structure": {"cell": {"a": 5.488, "c": 13.665}, "sites": [["Bi", "3a", 0, 0, 0], ["Bi", "3a", 0, 0, 0.4974], ["Fe", "3a", 0, 0, 0.2234], ["Al", "3a", 0, 0, 0.7188], ["O", "9b", 0.1143, 0.7755, 0.7861], ["O", "9b", 0.124, 0.3573, 0.2907]], "relaxed_in": "r²SCAN+U (U = 2.5 eV on Fe)", "starting_structure": "a calculated one from the Open Quantum Materials Database"}, "ground_state": {"method": "r²SCAN+U", "program": "dft", "energy_above_hull_meV_per_atom": 45, "band_gap_eV": 2.53, "band_gap_with_spin_orbit_eV": 2.45, "magnetic_order": "antiferromagnetic"}, "notes_on_the_results": {"notes": ["The gap with spin–orbit coupling is HSE06's, less the 0.08 eV that the coupling takes from the gap in r²SCAN+U on this structure."]}, "run_times": {"this_property": ["HSE06 single point with band energies (20 atoms, 32 k-points, bands at 3 k-points, spin-polarised): 80 s on 16 vCPUs (AMD EPYC)."]}}